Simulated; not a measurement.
{"formula": "ThRh4B4", "space_group": "P4_2/nmc", "property": "surface energy and work function", "of": {"face": "(1 0 1)", "termination": "half a plane of Th2B2, with Rh at 0.49 Å beneath it as cut"}, "method": {"name": "r²SCAN on a slab", "program": "dft", "known_error": "In our r²SCAN tests, work functions were 0.2 eV too low on average and up to 0.7 (37 faces of 16 crystals), and five elements' mean surface energies within 21% of measurement; compounds' are untested."}, "notes": ["The surface stress is rough: in our test on one face of a metal, it went from 0.8 to 1.9 N/m with the mesh and the thickness.", "The cut leaves half of one plane on each side, and a face that ends in a whole plane can have very different values.", "The cut breaks 24.2 Th–Rh (3.00 to 3.19 Å), 20.1 Rh–B (2.22 to 2.29 Å), 20.1 Th–B (3.05 to 3.17 Å) and 12.1 Rh–Rh (2.67 to 3.12 Å) bonds per nm², for the two new faces together.", "The slab is bare and stoichiometric. A learned potential (PET-OMat) chose its cut and starting positions, from which r²SCAN relaxed it. A reconstruction may have been missed, and no other thickness was tried.", "The values leave out spin–orbit coupling."], "structure": {"origin_choice": 2, "cell": {"a": 5.362, "c": 7.549}, "sites": [["Th", "2a", 0.75, 0.25, 0.75], ["Rh", "8g", 0.25, 0.0008, 0.6054], ["B", "8g", 0.25, 0.0827, 0.9028]], "relaxed_in": "r²SCAN", "starting_structure": "a calculated one from the Materials Project", "slab": {"atoms": 54, "thickness_A": 13.1, "surface_cell": {"a": 5.36, "b": 9.26, "gamma": 90.0}}}, "values": {"surface_energy_J_per_m2": 2.14, "work_function_eV": 3.53, "tensile_surface_stress_averaged_over_directions_N_per_m": 2.6, "outer_atoms_move_out_from_slab_middle_A": {"Th": -0.17, "B": -0.34}}, "ground_state": {"method": "r²SCAN", "program": "dft", "energy_above_hull_meV_per_atom": 46, "magnetic_order": "none"}, "notes_on_the_results": {"notes": ["Another cut of this face gives 2.22 J/m²."]}, "run_times": {"this_property": ["The learned potential PET-OMat, first guess at the structure, which DFT may not use (18 atoms): 11 s on 4 vCPUs (AMD EPYC).", "The learned potential PET-OMat, screening and relaxations of candidate slabs, 4 runs: from 78 s (at most 112 atoms, 1 face) to 5.0 min (at most 112 atoms, 12 faces) on 16 vCPUs (AMD EPYC), summing to 12 min.", "r²SCAN relaxation in a fixed cell, 6 runs (cell with vacuum): from 63 s (36 atoms, 49 k-points, 7 steps) to 2.8 min (72 atoms, 25 k-points, 6 steps) on 16 vCPUs (Intel Xeon), summing to 12 min.", "r²SCAN single point, 11 runs: from 19 s (36 atoms, 576 k-points) to 2.5 min (72 atoms, 44 k-points, cell with vacuum) on 16 vCPUs, summing to 11 min.", "Together these used 9.5 vCPU-hours.", "These runs were for 6 cuts of its faces together."]}}